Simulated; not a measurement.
{"formula": "Cs2O2", "space_group": "Immm", "property": "point defect", "of": {"defect": "N on O's site"}, "method": {"name": "HSE06 supercell at one k-point, with the atoms held where r²SCAN+rVV10 left them after a search in PBEsol, and corrected for its size", "program": "VASP 6.6.1, with our DFT code for the band gap and the permittivities, and pydefect 0.10.1 for the correction"}, "notes": ["Charges from +1 to −1 were calculated, in a supercell of 48 atoms whose images lie 9.8 Å apart. There, at one mean-value k-point, away from Γ, VASP relaxed twelve defect structures with PBEsol, and then, with r²SCAN+rVV10, the best at each charge that the defect held. A relaxation stops, often at its first step in the second functional, once it is predicted to gain under 4 meV more in the first or 8 meV in the second, and that gain is counted. One that runs out of steps may have up to 50 meV left. The size correction (after Kumagai and Oba) uses a static permittivity of 6.7 to 7.4 by axis.", "Only the nearest neighbours are listed, so longer bonds may be left out.", "The remaining notes are on the crystal's structure and ground state.", "The gap in r²SCAN+rVV10 is typically 20 to 30% too narrow, by our tests."], "caution": "Some of these results are doubtful; see the notes after them.", "values": {"host_band_gap_eV": 3.22, "stable_charges": [1, 0, -1], "transition_levels": [{"charges": "+1/0", "above_valence_band_eV": 0.74, "below_conduction_band_eV": 2.49}, {"charges": "0/-1", "above_valence_band_eV": 3.0, "below_conduction_band_eV": 0.23}]}, "structure": {"cell": {"a": 4.258, "b": 6.384, "c": 7.483}, "sites": [["Cs", "4i", 0, 0, 0.2517], ["O", "4g", 0, 0.383, 0]], "relaxed_in": "r²SCAN+rVV10", "starting_structure": "a measured one from the Crystallography Open Database"}, "ground_state": {"method": "r²SCAN+rVV10", "program": "our DFT code", "energy_above_hull_meV_per_atom": 0, "magnetic_order": "none"}, "notes_on_the_results": {"notes": ["VASP then ran HSE06 on three of the defect's structures and on the perfect cell, with the atoms held. Those are the states that were stable in r²SCAN or might become so, and the hybrid hasn't tested any other charge. The valence-band top is the perfect cell's highest level, moved by r²SCAN's step from its k-point to the true top, and the gap of 3.2 eV is HSE06's by our DFT code.", "As the Fermi level rises through the gap, the defect's charge goes from +1 to 0, then −1. (+1/0) lies 0.74 eV above the valence-band top and 2.49 eV below the conduction-band bottom. (0/−1) lies 3.00 eV above the valence-band top and 0.23 eV below the conduction-band bottom.", "Counting from the valence-band top, the study from r²SCAN+rVV10's energies, in the same gap, has (+1/0) at 0.72 eV; (0/−1) at 2.77 eV.", "At a charge of −1, it has 2 O at 1.42 to 1.46 Å, where O had 1 O at 1.49 Å, and lies 0.4 Å off the site, and one O atom has moved 3.3 Å towards the defect's site. At a charge of 0, with one unpaired electron and 58% of the atoms' spin on one N, it has 2 O at 1.33 to 1.38 Å, where O had 1 O at 1.49 Å, and lies 0.5 Å off the site, and one O atom has moved 3.5 Å towards the defect's site. At a charge of +1, it has 2 O at 1.26 to 1.30 Å, where O had 1 O at 1.49 Å, and one O atom has moved 3.2 Å towards the defect's site.", "At a charge of +1, HSE06 leaves a force of 2.0 eV/Å, net of any in the perfect cell, on an atom, so that state might gain up to some tenths of an eV by relaxing.", "In the study in r²SCAN, the last electron at a charge of −1 is bound hardly more deeply, if at all, than one that traps itself in the perfect crystal, which gains perhaps 1.21 eV with its self-interaction avoided. So it may belong or pass to the host, and that charge may not be stable. HSE06 often makes so wide a gap too narrow, by a few tenths of an eV or, in the widest, by over 2 eV, so levels may lie further from one edge or both than is given, and one just inside the true gap may be missed."], "on_the_method": {"known_error": "Only two deep acceptors' levels were checked, which were 0.06 and 0.13 eV deeper than measured."}}, "run_times": {"this_property": ["Our DFT code, r²SCAN single point, 2 runs (4 atoms): 4 s (96 k-points) and 6 s (360 k-points) on 4 vCPUs (AMD EPYC).", "Our DFT code, r²SCAN single point with band energies, 3 runs (4 atoms, 96 k-points): from 4 s (bands at 15 k-points) to 7 s (bands at 126 k-points) on 4 vCPUs (AMD EPYC), summing to 15 s.", "Our DFT code, HSE06 single point with band energies (4 atoms, 108 k-points, bands at 2 k-points): 27 s on 16 vCPUs (Intel Xeon).", "Our DFT code, r²SCAN single point with band energies (4 atoms, 192 k-points, bands at 4 k-points): 3 s on 4 vCPUs (AMD EPYC 9R45).", "Our DFT code, r²SCAN DFPT Γ-point phonons, permittivity and Born charges with their ground state (4 atoms, 160 k-points, further k-points of its own for the field's response): 28 s on 4 vCPUs (Intel Xeon 6975P-C).", "pydefect, finite-size charge corrections, 13 runs: 1 to 3 s each on 4 vCPUs, summing to 33 s.", "Its runs, timed or not, include those on the perfect crystal, and the semilocal search for the defect's structures."]}}